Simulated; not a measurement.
{"formula": "Zr5AlSb3", "space_group": "P6_3/mcm", "property": "surface energy and work function", "of": {"face": "(0 0 0 1)", "termination": "half a plane of Zr2Al, with Zr3Sb3 at 1.46 Å beneath it as cut"}, "method": {"name": "r²SCAN on a slab", "program": "dft", "known_error": "In our r²SCAN tests, work functions were 0.2 eV too low on average and up to 0.7 (37 faces of 16 crystals), and five elements' mean surface energies within 21% of measurement; compounds' are untested."}, "notes": ["The surface stress is rough: in our test on one face of a metal, it went from 0.8 to 1.9 N/m with the mesh and the thickness.", "The cut leaves half of one plane on each side, and a face that ends in a whole plane can have very different values.", "The cut breaks 21.4 Zr–Zr (2.92 to 3.75 Å), 18.3 Zr–Sb (3.06 to 3.09 Å), 4.6 Zr–Al (2.77 Å) and 1.5 Al–Al (2.92 Å) bonds per nm², for the two new faces together.", "The slab is bare and stoichiometric. A learned potential (PET-OMat) chose its cut and starting positions, from which r²SCAN relaxed it. A reconstruction may have been missed, and no other thickness was tried.", "The values leave out spin–orbit coupling."], "caution": "Some of these results are doubtful; see the notes after them.", "values": {"surface_energy_J_per_m2": 1.48, "work_function_eV": 3.47, "tensile_surface_stress_averaged_over_directions_N_per_m": 2.1, "outer_atoms_move_out_from_slab_middle_A": {"Zr": -0.2, "Al": 0.33}}, "structure": {"cell": {"a": 8.691, "c": 5.842}, "sites": [["Zr", "4d", "1/3", "2/3", 0], ["Zr", "6g", 0.2702, 0, 0.25], ["Al", "2b", 0, 0, 0], ["Sb", "6g", 0.6124, 0, 0.25]], "relaxed_in": "r²SCAN", "starting_structure": "a calculated one from the Materials Project", "slab": {"atoms": 72, "thickness_A": 11.7, "surface_cell": {"a": 8.69, "b": 15.05, "gamma": 90.0}}}, "ground_state": {"method": "r²SCAN", "program": "dft", "energy_above_hull_meV_per_atom": 0, "magnetic_order": "none"}, "notes_on_the_results": {"notes": ["Relaxing moves Al atoms by up to 1.2 Å, so the values are of a face that has rearranged, and may no longer end as it was cut.", "Another cut of this face gives 1.54 J/m², as the mean of its two sides."]}, "run_times": {"this_property": ["The learned potential PET-OMat, first guess at the structure, which DFT may not use (18 atoms): 11 s on 4 vCPUs (Intel Xeon).", "The learned potential PET-OMat, screening and relaxations of candidate slabs, 4 runs: from 68 s (at most 166 atoms, 1 face) to 3.2 min (at most 112 atoms, 12 faces) on 16 vCPUs, summing to 7.3 min.", "r²SCAN relaxation in a fixed cell, 2 runs (cell with vacuum): 4 s (36 atoms, 35 k-points, 4 steps) and 10 s (72 atoms, 15 k-points, 10 steps) on one H100 GPU.", "r²SCAN single point, 3 runs: from 1.9 min (36 atoms, 70 k-points, cell with vacuum) to 3.0 min (36 atoms, 336 k-points) on 4 vCPUs, summing to 6.9 min.", "r²SCAN single point (72 atoms, 28 k-points, cell with vacuum): 6 s on one H100 GPU.", "r²SCAN relaxation in a fixed cell, 4 runs (cell with vacuum): from 40 s (36 atoms, 25 k-points, 6 steps) to 5.2 min (108 atoms, 12 k-points, 6 steps) on 16 vCPUs, summing to 11 min.", "r²SCAN single point, 7 runs: from 16 s (18 atoms, 588 k-points) to 4.0 min (108 atoms, 24 k-points, cell with vacuum) on 16 vCPUs, summing to 14 min.", "Together these used 9.3 vCPU-hours and 21 s of an H100.", "These runs were for 6 cuts of its faces together."]}}